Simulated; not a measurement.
{"formula": "BOS", "space_group": "P1", "property": "refractive index and optical absorption", "method": {"name": "r²SCAN+rVV10 by independent particles, moved to HSE06's gap, without excitons, local fields, phonons or spin–orbit coupling", "program": "dft", "known_error": "In our tests on 54 crystals with direct gaps over 1.2 eV, it missed the refractive index measured below the gap by 3% on average, while Abbe numbers were about a quarter too high, and absorption near the edge was often only half the measured."}, "notes": ["Local fields would lower the index and the absorption most for light polarised perpendicular to its chains.", "The onsets share the error of HSE06's gap. In our tests on 150 semiconductors to which it gave 1 to 4 eV, HSE06 missed the measured gap by 0.3 eV on average, and was up to about 1 eV too narrow in ionic ones.", "Coordinates of k are in the reciprocal axes of the conventional cell.", "The remaining notes are on the crystal's structure and ground state.", "The gap in r²SCAN+rVV10 is typically 20 to 30% too narrow, by our tests."], "caution": "Some of these results are doubtful; see the notes after them.", "structure": {"cell": {"a": 4.813, "b": 4.679, "c": 4.582, "alpha": 97.97, "beta": 90.91, "gamma": 119.95}, "sites": [["B", "1a", 0, 0, 0], ["B", "1a", 0.4852, 0.9869, 0.0097], ["O", "1a", 0.3046, 0.1169, 0.1315], ["O", "1a", 0.7969, 0.1023, 0.1164], ["S", "1a", 0.2837, 0.6458, 0.6926], ["S", "1a", 0.8724, 0.684, 0.6637]], "relaxed_in": "r²SCAN+rVV10", "starting_structure": "a calculated one from the Alexandria database"}, "values": {"refractive_index_at_long_wavelengths": 2.04, "electronic_permittivity": 4.16, "refractive_index_at_589_nm": 2.13, "refractive_index_at_589_nm_by_polarisation": {"at 39° from c": 1.72, "at 51° from c": 2.01, "along a": 2.57}, "birefringence_at_long_wavelengths": 0.709, "birefringence_at_589_nm": 0.843, "abbe_number": null, "onset_of_direct_absorption_at_1_per_μm_eV": 3.32, "onset_above_band_gap_eV": 1.2, "onset_of_direct_absorption_at_10_per_μm_eV": 3.34, "direct_absorption_at_589_nm_per_μm": 0, "efficiency_of_an_ideal_solar_cell_0.5_μm_thick_by_direct_absorption_percent": 1.2}, "ground_state": {"method": "r²SCAN+rVV10", "program": "dft", "energy_above_hull_meV_per_atom": 87, "magnetic_order": "none"}, "notes_on_the_results": {"notes": ["Every transition is moved up by 0.85 eV, which makes the least direct gap 3.32 eV, as in HSE06. The band gap in HSE06 is 2.13 eV, and without phonons nothing is absorbed between the two.", "The transition across r²SCAN+rVV10's least direct gap, at a point near k = (0.52, −0.26, 0.07), is allowed: its Kane energy 2|p|²/m is 1.05 eV, as a mean over polarisations.", "Some polarisation reaches 1 per μm at 3.32 eV, and each has done so by 4.40 eV. But they don't all reach it at once until 4.57 eV.", "Up to 10 eV, the mean ε₂, smoothed by 0.1 eV, has peaks of 2.9 at 3.4 eV, 5.3 at 4.8 eV, 4.8 at 6.5 eV and 3.8 at 8.5 eV.", "The mean index rises by 0.0819 from 656 to 486 nm, for an Abbe number of 13.8, which doesn't count, since with phonons the crystal would absorb some of that light across its indirect gap.", "Sunlight (AM1.5G) offers 12.0 mA/cm² above the band gap of 2.13 eV, of which a film 500 nm thick on a mirror, with no reflection at its front, absorbs 0.8 by direct transitions. With only the radiative loss of a perfect absorber with that gap, a film's efficiency would be 1.2%. With so indirect a gap a real film also absorbs with a phonon's help, as silicon does, and could be far more efficient."]}, "run_times": {"this_property": ["HSE06 single point with band energies (6 atoms, 180 k-points, bands at 8 k-points): 16 s on 16 vCPUs (AMD EPYC).", "r²SCAN+rVV10 single point with independent-particle optics (6 atoms, 180 k-points, 35 bands, k·p interpolation between the k-points): 33 s on 4 vCPUs (AMD EPYC).", "r²SCAN+rVV10 single point with independent-particle optics (6 atoms, 180 k-points, 1 k-point for the optics, 10 empty bands): 17 s on 4 vCPUs (AMD EPYC).", "Together these used 7.6 vCPU-minutes."]}}